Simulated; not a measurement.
{"series": "Permittivity and gap: perovskite SrMO₃ with 1 Y for M and 1 interstitial H in 8 formula units, in the lowest arrangement found, stress-free", "what_changes": "M", "about": "These values are gathered from the members' own records, and the series may have further members that aren't given here. A pair of members is compared in the methods that have both. The methods disagree on it if two put it in opposite orders, each by more than any stated margin, and it's otherwise too close to tell if one is within that margin. Signs are counted likewise. A percentage is null where the mean size is within the margin. Agreement between methods doesn't show that they're right.", "quantities": [{"quantity": "1000 over the mean static permittivity", "methods_and_checks": [{"for": ["Hf", "Zr"], "about": "DFT in VASP at 0 K, in small ordered cells, from structures that the learned potential PET-MAD proposed. Each functional has its own relaxations. A ferroelectric cell's permittivity is that of one frozen domain. So a dopant or strain that makes it more polar can lower it here, and yet raise it at room temperature, by bringing the Curie point nearer. No such permittivity has a check against measurements. Of the checks against measurements that bear on such cells, r²SCAN+rVV10 passed 2 and missed 1, as the members' records say. It missed the check of changes with doping and alloying. A doped cell is one arrangement in one shape of cell, either of which can decide the sign of a change."}, {"for": ["Ti"], "about": "DFT in VASP at 0 K, in small ordered cells, from structures that the learned potential PET-MAD proposed. Each functional has its own relaxations. A ferroelectric cell's permittivity is that of one frozen domain. So a dopant or strain that makes it more polar can lower it here, and yet raise it at room temperature, by bringing the Curie point nearer. No such permittivity has a check against measurements. Of the checks against measurements that bear on such cells, r²SCAN+rVV10 passed 2 and missed 3, as the members' records say. It missed the check of changes with doping and alloying. A doped cell is one arrangement in one shape of cell, either of which can decide the sign of a change. Undoped SrTiO₃ is slightly ferroelectric here in r²SCAN+rVV10 and PBEsol, but not in the LDA, so a change that undoes this can raise its permittivity. The real crystal isn't polar even when cold, because of its ions' quantum motion, which is left out here."}], "members": [{"member": "Hf", "note": "By formal charges, its ions' shifts give a polarisation in µC/cm² of 1.7 in r²SCAN+rVV10, 1.9 in PBEsol and 2.2 in the LDA. Its own record lists a doubt.", "r²SCAN+rVV10": 34.4, "PBEsol": 31.8, "LDA": 35.5}, {"member": "Ti", "note": "By formal charges, its ions' shifts give a polarisation in µC/cm² of 21.1 in r²SCAN+rVV10, 23.3 in PBEsol and 19.9 in the LDA. Its own record lists a doubt.", "r²SCAN+rVV10": 15.6, "PBEsol": 16.5, "LDA": 15.8}, {"member": "Zr", "note": "By formal charges, its ions' shifts give a polarisation in µC/cm² of 1.9 in r²SCAN+rVV10, 2.2 in PBEsol and 2.4 in the LDA. Its own record lists a doubt.", "r²SCAN+rVV10": 29.8, "PBEsol": 27.2, "LDA": 31.6}], "agreement": {"margin": 0.5, "all methods": {"on_each_member's_sign": {"agree": 3, "disagree": 0}, "on_each_pair's_order": {"agree": 3, "disagree": 0}}, "PBEsol against r²SCAN+rVV10": {"on_each_member's_sign": {"agree": 3, "disagree": 0}, "on_each_pair's_order": {"agree": 3, "disagree": 0}, "mean_difference": -1.43, "mean_absolute_difference_as_percent_of_the_mean_size": 7.6, "mean_absolute_difference_in_changes_between_members_as_percent_of_their_mean_size": 18.6}, "LDA against r²SCAN+rVV10": {"on_each_member's_sign": {"agree": 3, "disagree": 0}, "on_each_pair's_order": {"agree": 3, "disagree": 0}, "mean_difference": 1.03, "mean_absolute_difference_as_percent_of_the_mean_size": 3.9, "mean_absolute_difference_in_changes_between_members_as_percent_of_their_mean_size": 8.5}}}, {"quantity": "the permittivity between fields of ±1 MV/cm along the most polarisable axis", "methods_and_checks": [{"for": ["Hf", "Zr"], "about": "DFT in VASP at 0 K, in small ordered cells, from structures that the learned potential PET-MAD proposed. Each functional has its own relaxations. For such cells it has no check against measurements. A doped cell is one arrangement in one shape of cell, either of which can decide the sign of a change."}, {"for": ["Ti"], "about": "DFT in VASP at 0 K, in small ordered cells, from structures that the learned potential PET-MAD proposed. Each functional has its own relaxations. Of the checks against measurements that bear on such cells, r²SCAN+rVV10 passed none and missed 1, as the members' records say. A doped cell is one arrangement in one shape of cell, either of which can decide the sign of a change."}], "members": [{"member": "Hf", "note": "Its own record lists a doubt.", "r²SCAN+rVV10": 31.0, "PBEsol": 33.4, "LDA": 29.4}, {"member": "Ti", "note": "Its own record lists a doubt.", "r²SCAN+rVV10": 127.0, "PBEsol": 150.0, "LDA": 106.0}, {"member": "Zr", "note": "Its own record lists a doubt.", "r²SCAN+rVV10": 35.5, "PBEsol": 38.8, "LDA": 32.9}], "agreement": {"margin": 3.2, "all methods": {"on_each_member's_sign": {"agree": 3, "disagree": 0}, "on_each_pair's_order": {"agree": 3, "disagree": 0}}, "PBEsol against r²SCAN+rVV10": {"on_each_member's_sign": {"agree": 3, "disagree": 0}, "on_each_pair's_order": {"agree": 3, "disagree": 0}, "mean_difference": 9.57, "mean_absolute_difference_as_percent_of_the_mean_size": 14.8, "mean_absolute_difference_in_changes_between_members_as_percent_of_their_mean_size": 21.5}, "LDA against r²SCAN+rVV10": {"on_each_member's_sign": {"agree": 3, "disagree": 0}, "on_each_pair's_order": {"agree": 3, "disagree": 0}, "mean_difference": -8.4, "mean_absolute_difference_as_percent_of_the_mean_size": 13.0, "mean_absolute_difference_in_changes_between_members_as_percent_of_their_mean_size": 20.2}}}, {"quantity": "the gap, in eV", "methods_and_checks": ["DFT in VASP at 0 K, in small ordered cells, from structures that the learned potential PET-MAD proposed. Each functional has its own relaxations, but for the hybrids and any G₀W₀, which are on the r²SCAN+rVV10 structures. Of the checks against measurements that bear on such cells, HSE06 passed 1 and missed none, as the members' records say. A doped cell is one arrangement in one shape of cell, either of which can decide the sign of a change."], "members": [{"member": "Hf", "note": "Its own record lists a doubt.", "r²SCAN+rVV10": 4.51, "PBEsol": 3.93, "LDA": 3.88, "HSE06": 5.63, "dielectric-dependent hybrid": 6.19}, {"member": "Ti", "note": "Its own record lists a doubt.", "r²SCAN+rVV10": 2.53, "PBEsol": 2.19, "LDA": 2.11, "HSE06": 3.68, "dielectric-dependent hybrid": 3.84}, {"member": "Zr", "note": "Its own record lists a doubt.", "r²SCAN+rVV10": 4.08, "PBEsol": 3.52, "LDA": 3.52, "HSE06": 5.19, "dielectric-dependent hybrid": 5.67}], "agreement": {"margin": 0.02, "all methods": {"on_each_member's_sign": {"agree": 3, "disagree": 0}, "on_each_pair's_order": {"agree": 3, "disagree": 0}}, "PBEsol against r²SCAN+rVV10": {"on_each_member's_sign": {"agree": 3, "disagree": 0}, "on_each_pair's_order": {"agree": 3, "disagree": 0}, "mean_difference": -0.493, "mean_absolute_difference_as_percent_of_the_mean_size": 13.3, "mean_absolute_difference_in_changes_between_members_as_percent_of_their_mean_size": 12.1}, "LDA against r²SCAN+rVV10": {"on_each_member's_sign": {"agree": 3, "disagree": 0}, "on_each_pair's_order": {"agree": 3, "disagree": 0}, "mean_difference": -0.537, "mean_absolute_difference_as_percent_of_the_mean_size": 14.5, "mean_absolute_difference_in_changes_between_members_as_percent_of_their_mean_size": 10.6}, "HSE06 against r²SCAN+rVV10": {"on_each_member's_sign": {"agree": 3, "disagree": 0}, "on_each_pair's_order": {"agree": 3, "disagree": 0}, "mean_difference": 1.13, "mean_absolute_difference_as_percent_of_the_mean_size": 30.4, "mean_absolute_difference_in_changes_between_members_as_percent_of_their_mean_size": 2.0}, "dielectric-dependent hybrid against r²SCAN+rVV10": {"on_each_member's_sign": {"agree": 3, "disagree": 0}, "on_each_pair's_order": {"agree": 3, "disagree": 0}, "mean_difference": 1.53, "mean_absolute_difference_as_percent_of_the_mean_size": 41.2, "mean_absolute_difference_in_changes_between_members_as_percent_of_their_mean_size": 18.7}}}]}